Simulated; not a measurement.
{"formula": "Ni8Pt2Ge", "space_group": "C2/m", "property": "orbital make-up of the electronic states", "method": {"name": "r²SCAN, with Löwdin's projections of the states", "program": "our DFT code", "known_error": "In our tests on 61 crystals, our DFT code and VASP agreed within 0.05 eV on a centre and 1 point on a share nine times in ten, but another choice of orbitals often changes a share by 10 to 60% of itself, and typically moves a centre by 0.1 eV, or by 0.3 for an early metal's d and 0.7 for a metal's p."}, "notes": ["Our DFT code projects the states on free atoms' orbitals, made orthogonal by Löwdin's method, and our own script averages over energy, so counts and shares are approximate.", "A shell's centre is the mean energy of the middle 80% of its filled states, over all its element's atoms, and its marks are the means around their 10% and 90% points. Its count includes its share of the bonds, so a formally empty shell has one too.", "Energies are from the Fermi level, and states are counted down to −12 eV, or −17 for Ge 4s and Ge 4p. A shell may have gaps between its marks, so its centre is a mean and needn't be a level. Weight in a distant band can pull a mark far out, and the centre too.", "Densities of states are of both spins, and are converged to about 5%, except beside narrow peaks and in dips. Those at the Fermi level are averaged over about 0.1 eV, so beside a steep edge they take in its tail.", "The rest of the states lies in shells that aren't named, such as most elements' outer s, or in no orbital, as between the atoms. Most metals' empty p shells aren't projected on, so their neighbours' counts and shares take in part of that weight.", "These states are calculated without spin–orbit coupling, which would split Pt 5d.", "The remaining notes are on the crystal's structure and ground state.", "r²SCAN can give a metal moments that are too large, or that the real one lacks, and can choose the wrong order."], "values": {"filled_shells": {"Ni 3d": {"electrons_per_atom": 8.8, "centre_eV": -2.1, "lower_mark_eV": -4.2, "upper_mark_eV": -0.7}, "Pt 5d": {"electrons_per_atom": 9.0, "centre_eV": -3.95, "lower_mark_eV": -6.0, "upper_mark_eV": -0.9}, "Ge 4s": {"electrons_per_atom": 1.5, "centre_eV": -10.08, "lower_mark_eV": -11.6, "upper_mark_eV": -4.4}, "Ge 4p": {"electrons_per_atom": 3.2, "centre_eV": -4.97, "lower_mark_eV": -7.2, "upper_mark_eV": -2.1}}, "states_at_the_fermi_level_per_eV_per_atom": 1.0, "mean_states_per_eV_per_atom_in_ranges_from_the_fermi_level": {"−1.5 to 0 eV": 1.77, "−0.3 to 0 eV": 0.97, "0 to 0.3 eV": 1.01, "0 to 1.5 eV": 0.58}, "shares_at_the_fermi_level_percent": {"Ni 3d": 80, "Pt 5d": 12, "Ge 4p": 2, "Ge 4s": 1, "the rest": 6}, "states_at_the_fermi_level_per_eV_per_atom_of_its_element": {"Ni 3d": 1.09, "Pt 5d": 0.64, "Ge 4s": 0.076, "Ge 4p": 0.23}}, "structure": {"cell": {"a": 12.922, "b": 3.627, "c": 5.713, "beta": 106.16}, "sites": [["Ni", "4i", 0.0861, 0, 0.4453], ["Ni", "4i", 0.176, 0, 0.9099], ["Ni", "4i", 0.3675, 0, 0.8268], ["Ni", "4i", 0.4585, 0, 0.2749], ["Pt", "4i", 0.2779, 0, 0.355], ["Ge", "2a", 0, 0, 0]], "relaxed_in": "r²SCAN", "starting_structure": "a calculated one from the Alexandria database"}, "ground_state": {"method": "r²SCAN", "program": "our DFT code", "energy_above_hull_meV_per_atom": 39, "magnetic_order": "ferromagnetic"}, "notes_on_the_results": {"notes": ["Within 1.5 eV of the Fermi level the density of states, per eV and atom and averaged over about 0.1 eV, is highest (2.52) at −1.10 eV. Within 1.5 eV of the Fermi level it is lowest (0.32) at the upper end of that range."]}, "run_times": {"this_property": ["Our DFT code, r²SCAN single point with density of states (11 atoms, 700 k-points, 4,332-point k-mesh for the density of states, spin-polarised): 4.0 min on 16 vCPUs (AMD EPYC)."]}}